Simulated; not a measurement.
{"formula": "RbEr(SeO3)Cl2", "space_group": "P2_1/c", "property": "relaxed structure and formation energy", "method": {"name": "r²SCAN", "program": "our DFT code", "known_error": "On compounds of trivalent lanthanides with 4f in the core in our tests, it missed measured volumes by 1.5% and five formation enthalpies by 0.1 eV per atom on average. Its competing phases and elements may have used any of our builds. Put on one zero, their energies agreed within 0.13 meV per atom in nine of ten, but about one magnetic run in fifty ended in another state."}, "notes": ["A learned potential took the relaxation's first steps, and DFT finished it. No distortion of lower symmetry was looked for, except any that an order of spins or orbitals brings, so the crystal may be unstable against one.", "The hull is built from a list of measured and predicted phases of these elements, in the same method. Most of those were relaxed by a learned potential and then loosely by DFT, which in a few left the potential's cell as it was.", "A label such as Cl1 counts that element's sites, in the structure's order.", "Our list of phases has no other structure of this formula, so none was compared.", "Er is calculated as trivalent, with its 4f electrons held in the core, so their moment and levels are left out. Its PAW file is pslibrary's, regenerated with an added f projector that was set by agreement with VASP.", "Holding 4f in the core leaves false steps in formation energy from one lanthanide to the next. In our tests against measurement, and relative to La₂O₃, the sesquioxides in plain r²SCAN are bound too weakly by 0.4 eV for each Pr, 0.25 for Nd and 0.1 for Sm, and too strongly by up to 0.1 for Tb to Er and 0.2 for Tm. Gd's and Lu's, with 4f in the valence, are 0.15 and 0.2 too weak on that scale. The steps are smaller in alloys. The energy above the hull mostly cancels these steps. A frozen 4f shell overstates the lanthanides' contraction. In our r²SCAN tests against measured cells, insulators' volumes were typically 2% too large with Pr or Nd and 1 to 2% too small with Dy to Tm, against 0.5% too large with Y, La or Lu.", "The gap in r²SCAN is usually too narrow, but the 4f levels that are left out, above all Pr's and Tb's, can really lie inside a wide gap, and make the real one narrower still."], "values": {"formation_energy_eV_per_atom": -2.245, "energy_above_hull_meV_per_atom": 0, "band_gap_eV": 4.94, "gap_is_direct": false, "least_direct_gap_eV": 5.0, "density_g_per_cm3": 3.95, "volume_Å3_per_atom": 23.69, "magnetic_order_without_4f_moments": "none", "dimensions_of_bonding": 3, "is_polar": false, "nearest_neighbours_Å": {"Se–O": 1.67, "Er–O": 2.26, "Er–Cl": 2.61, "Rb–O": 3.0}, "neighbours": {"Rb": "3 O (1 at 3.00, 1 at 3.64 and 1 at 3.98 Å) and 6 Cl (5 at 3.30 to 3.44 and 1 at 3.97 Å) [1 more O at 4.61 Å]", "Er": "5 O at 2.26 to 2.38 Å and 2 Cl at 2.61 and 2.62 Å [distorted ErO₅Cl₂ pentagonal bipyramid]", "Se": "3 O (1 at 1.67 and 2 at 1.72 Å) [SeO₃ trigonal pyramid]", "Cl1": "1 Er at 2.61 Å and 3 Rb (1 at 3.30, 1 at 3.44 and 1 at 3.97 Å)", "Cl2": "1 Er at 2.62 Å and 3 Rb (1 at 3.30, 1 at 3.35 and 1 at 3.39 Å)", "O1": "1 Se at 1.72 Å, 2 Er at 2.26 and 2.36 Å and 1 Rb at 3.64 Å", "O2": "1 Se at 1.72 Å and 2 Er at 2.26 and 2.38 Å", "O3": "1 Se at 1.67 Å, 1 Er at 2.27 Å and 1 Rb at 3.00 Å"}, "shortest_distances_of_other_pairs_Å": {"Er–Er": 3.87, "Rb–Se": 3.96}, "lowest_mixture_of_other_formulas": [{"formula": "Er(SeO3)Cl", "space_group": "Pnma", "share_of_atoms": 0.75, "formation_energy_eV_per_atom": -2.251, "structure_is_from": "the Materials Project"}, {"formula": "RbCl", "space_group": "Fm-3m", "share_of_atoms": 0.25, "formation_energy_eV_per_atom": -2.225, "structure_is_from": "the Materials Project"}], "energy_above_that_mixture_meV_per_atom": -1}, "structure": {"cell": {"a": 6.533, "b": 6.915, "c": 17.371, "beta": 104.96}, "sites": [["Rb", "4e", 0.2368, 0.1975, 0.0595], ["Er", "4e", 0.1371, 0.6494, 0.2591], ["Se", "4e", 0.3691, 0.154, 0.2945], ["Cl", "4e", 0.1036, 0.6569, 0.1059], ["Cl", "4e", 0.2417, 0.6321, 0.4151], ["O", "4e", 0.1803, 0.1742, 0.7562], ["O", "4e", 0.1859, 0.527, 0.7648], ["O", "4e", 0.4922, 0.6462, 0.274]], "relaxed_in": "r²SCAN", "before_relaxation": {"source": "a calculated one from the Materials Project", "space_group": "P2_1/c", "cell": {"a": 6.606, "b": 7.015, "c": 17.586, "beta": 105.3}, "sites": [["Rb", "4e", 0.2355, 0.1995, 0.0571], ["Er", "4e", 0.1386, 0.6551, 0.2592], ["Se", "4e", 0.3702, 0.1592, 0.2941], ["Cl", "4e", 0.1122, 0.6601, 0.1071], ["Cl", "4e", 0.2425, 0.6392, 0.415], ["O", "4e", 0.1786, 0.1684, 0.7572], ["O", "4e", 0.1842, 0.5215, 0.765], ["O", "4e", 0.4943, 0.6527, 0.2758]]}}, "notes_on_the_results": {"notes": ["Through its 2 Cl and 5 O, Er shares edges with 2 Er and 1 Se, and corners with 3 Se. Through its 3 O, Se shares an edge with 1 Er, and corners with 3 Er. That count leaves out Rb.", "The formation energy is relative to bcc Rb, hcp Er (taken without spin, though weak 5d moments would lower that metal by about 20 meV per atom in r²SCAN with 4f frozen), trigonal Se, Cl₂ molecules and O₂ molecules.", "The relaxed crystal is itself among the listed phases, one from the Materials Project, and the Materials Project or the COD lists a sample in its space group.", "No moments survive from a start with parallel spins.", "The band gap is indirect, from a point near k = (0.12, 0.33, 0) to the zone-boundary point k = (0.5, 0, 0). The least direct gap lies at the zone-boundary point k = (0.5, 0, 0). Here k is in the reciprocal axes of the conventional cell."]}, "run_times": {"relaxation_and_ground_state": ["The learned potential PET-OMat, first guess at the structure, which DFT may not use (32 atoms): 15 s on 4 vCPUs (AMD EPYC).", "Our DFT code, r²SCAN single point, 2 runs (32 atoms): 13 s (12 k-points, spin-polarised) and 20 s (60 k-points) on 16 vCPUs (AMD EPYC).", "Our DFT code, r²SCAN relaxation (32 atoms, 12 k-points, 6 steps): 18 s on 16 vCPUs (AMD EPYC).", "Our DFT code, r²SCAN single point with band energies, 2 runs (32 atoms, 12 k-points): 16 s (bands at 15 k-points) and 25 s (bands at 58 k-points) on 16 vCPUs (AMD EPYC).", "Together these used 26 vCPU-minutes."]}}